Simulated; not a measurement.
{"material": "amorphous Hf₅₉Al₄₁ oxide", "family": "amorphous high-κ oxides", "design": {"base": "Al", "second": "Hf", "second_percent": 59, "third": null, "third_percent": 0, "fourth": null, "fourth_percent": 0, "nitrogen": 0}, "nominal_atomic_percent": {"Al": 14.67, "Hf": 21.11, "O": 64.22}, "method": "One cell of this glass, which learned potentials quenched from the melt and DFT then relaxed. One cell's values scatter about the glass's. Springs kept the hot anions from pairing. So fast a quench leaves more disorder than a real glass has, and the composition may really crystallise or unmix. VASP then calculated the cells in r²SCAN+rVV10 at one k-point, without spin. A cell counts as relaxed if no force is over 0.15 eV/Å. A learned potential proposes how the ions follow a strain or a field, and directions in which it slides are pinned. That can leave one cell's modulus a fifth too high. The moduli are Voigt's averages, an upper bound. Neighbours are counted within 1.32 times the cation's usual distance to its three nearest anions, and their means are over the cations. The mean bond length averages each kind of bond's median. The formation energy is from the elements' crystals and molecules, whose runs had their own cutoff and k-meshes, with no correction. The electrons' responses are plain r²SCAN's. The spectrum is of independent electrons on a finer mesh, with the empty bands raised by HSE06's shift. Tauc's line is fitted where α is 30,000 to 200,000 per cm, and no gap is given where it ends well below the cells' lowest transitions. The index is at 633 nm, from ε∞ in a finite field, with that spectrum's dispersion.", "check_against_measurements": {"summary": "Against measurements on dense films and bulk glasses of oxides and oxynitrides, this method's mean error, and its root-mean-square error in a change, were: density 1% low and 5% (45 cases); Young's modulus 18% low and 21% (29 cases); index 1% high and 3% (34 cases); dielectric constant κ 3% low and 37% (76 cases); Tauc gap 13% low and 23% (31 cases, and 1 with no value). Over amorphous materials of all sorts, they were 1% high and 2% for 50 bond lengths, and 1% high and 13% for 53 coordination numbers. No formation energy or thermal conductivity was compared.", "properties": {"density": {"bar": "met", "least_change_taken_as_resolved": "12%"}, "Young's modulus": {"bar": "missed, with an error in a change of 21% (23% among films), against a bar of 11% and 64% for predicting no change", "least_change_taken_as_resolved": "26%"}, "refractive index": {"bar": "missed, with an error in a change of 4.1% among films, against a bar of 3.5% and 19% for predicting no change", "least_change_taken_as_resolved": "7%"}, "dielectric constant κ": {"bar": "missed, with an error in a change of 37% (45% among films), against a bar of 15% and 90% for predicting no change", "least_change_taken_as_resolved": "57%"}, "Tauc gap": {"bar": "missed, with an error in a change of 23%, against a bar of 9% and 39% for predicting no change", "least_change_taken_as_resolved": "26%"}, "mean bond length": {"bar": "missed, with an error in a change of 2.7% among films, against a bar of 2% and 22% for predicting no change", "least_change_taken_as_resolved": "4%"}, "mean coordination number": {"bar": "missed, with an error in a change of 13% (15% among films), against a bar of 10% and 69% for predicting no change", "least_change_taken_as_resolved": "17%"}}}, "atoms_in_the_cell": {"Al": 16, "Hf": 21, "O": 66}, "density_g_per_cm3": 7.237, "youngs_modulus_gpa": 141.789, "mean_coordination": 5.649, "mean_bond_length_angstrom": 2.002, "formation_energy_ev_per_atom": -3.522, "static_dielectric_constant": 14.38, "refractive_index": 1.942, "tauc_gap_ev": 5.756, "bulk_modulus_gpa": 117.003, "shear_modulus_gpa": 54.617, "electronic_dielectric_constant": 3.679, "hse06_gap_between_levels_at_gamma_ev": 5.433, "failures": [], "structure_from_the_learned_potential": {"cubic_cell_side_angstrom": 10.655, "positions_angstrom": {"Al": [[5.259, 2.914, 3.852], [1.001, 9.649, 9.918], [10.122, 2.342, 10.506], [6.933, 1.881, 6.374], [3.071, 4.936, 7.315], [0.11, 2.04, 3.101], [6.539, 9.532, 7.168], [3.605, 1.911, 6.3], [7.825, 2.45, 3.232], [1.717, 2.403, 8.518], [6.133, 4.884, 5.948], [10.053, 2.01, 5.91], [4.995, 1.325, 8.67], [8.951, 4.864, 4.773], [0.784, 9.284, 2.469], [9.734, 0.667, 8.086]], "Hf": [[7.798, 3.716, 8.741], [8.467, 10.227, 4.45], [5.437, 3.194, 0.392], [8.711, 7.28, 6.802], [5.375, 6.373, 8.83], [1.535, 7.317, 4.78], [5.562, 8.312, 4.479], [5.869, 0.075, 2.292], [4.092, 5.882, 3.044], [2.718, 5.037, 10.419], [7.084, 5.578, 1.783], [8.975, 10.595, 1.108], [1.15, 10.029, 6.385], [6.461, 9.151, 10.167], [1.313, 7.234, 7.981], [8.667, 6.906, 10.063], [1.196, 4.119, 4.986], [2.746, 1.343, 0.715], [2.91, 0.306, 3.795], [0.167, 5.676, 2.262], [3.356, 8.505, 0.481]], "O": [[0.939, 2.082, 4.807], [7.641, 8.437, 8.174], [1.375, 9.448, 4.39], [7.003, 3.669, 6.837], [3.889, 2.056, 4.458], [5.273, 4.7, 1.876], [2.774, 3.527, 6.239], [3.265, 3.385, 0.766], [2.114, 4.096, 8.674], [7.483, 5.793, 8.522], [1.473, 1.09, 2.429], [9.583, 3.637, 9.516], [4.026, 0.952, 2.196], [5.116, 4.568, 4.498], [9.95, 3.835, 5.842], [1.751, 5.824, 6.371], [9.253, 1.847, 4.225], [6.704, 6.913, 0.061], [0.352, 3.792, 3.026], [4.564, 1.423, 10.432], [0.783, 7.516, 2.795], [8.116, 4.316, 3.248], [2.179, 5.44, 3.701], [6.309, 2.523, 9.244], [5.257, 1.716, 6.902], [4.81, 4.835, 9.876], [3.237, 1.645, 8.154], [5.898, 10.385, 8.594], [9.075, 6.205, 1.284], [2.312, 8.433, 6.76], [7.796, 0.722, 2.75], [2.561, 9.356, 2.124], [3.644, 7.443, 4.308], [1.632, 7.99, 9.862], [7.286, 4.21, 0.282], [7.715, 5.814, 5.648], [3.082, 6.27, 8.622], [0.194, 9.753, 0.784], [9.813, 9.878, 2.959], [8.556, 1.864, 7.343], [0.946, 5.272, 0.539], [9.988, 6.827, 8.523], [4.739, 8.121, 9.519], [0.466, 1.722, 7.474], [8.49, 8.788, 0.011], [6.948, 9.277, 3.34], [10.378, 5.875, 4.437], [9.376, 0.843, 9.833], [1.166, 2.022, 10.172], [3.39, 6.556, 1.182], [9.884, 0.104, 6.065], [0.268, 9.882, 8.34], [5.619, 8.249, 6.435], [8.207, 8.473, 5.385], [6.991, 0.143, 0.522], [4.855, 5.424, 7.055], [5.978, 6.778, 3.131], [0.004, 7.86, 6.283], [4.681, 10.015, 3.986], [9.716, 1.933, 1.531], [6.1, 2.401, 2.292], [2.606, 10.292, 10.248], [7.121, 0.088, 6.017], [6.737, 2.374, 4.662], [2.747, 0.4, 5.894], [5.164, 9.187, 1.12]]}}, "structure_relaxed_by_dft": {"cubic_cell_side_angstrom": 10.631, "positions_angstrom": {"Al": [[5.245, 2.904, 3.822], [0.994, 9.61, 9.894], [10.092, 2.365, 10.495], [6.911, 1.875, 6.355], [3.062, 4.923, 7.295], [0.103, 2.026, 3.103], [6.54, 9.496, 7.159], [3.6, 1.907, 6.308], [7.816, 2.448, 3.209], [1.704, 2.41, 8.509], [6.113, 4.866, 5.915], [10.024, 1.997, 5.905], [4.984, 1.305, 8.664], [8.928, 4.851, 4.756], [0.801, 9.282, 2.475], [9.7, 0.655, 8.078]], "Hf": [[7.77, 3.72, 8.716], [8.44, 10.207, 4.434], [5.425, 3.187, 0.372], [8.677, 7.25, 6.79], [5.347, 6.387, 8.763], [1.552, 7.31, 4.777], [5.584, 8.287, 4.491], [5.843, 0.081, 2.281], [4.081, 5.876, 3.033], [2.728, 5.035, 10.391], [7.058, 5.584, 1.761], [8.957, 10.565, 1.11], [1.143, 10.021, 6.373], [6.46, 9.131, 10.149], [1.294, 7.204, 7.955], [8.651, 6.888, 10.036], [1.196, 4.106, 4.973], [2.739, 1.327, 0.715], [2.909, 0.316, 3.806], [0.163, 5.67, 2.269], [3.353, 8.488, 0.471]], "O": [[0.941, 2.053, 4.802], [7.657, 8.443, 8.177], [1.376, 9.443, 4.379], [6.984, 3.662, 6.815], [3.88, 2.062, 4.469], [5.256, 4.691, 1.858], [2.753, 3.507, 6.241], [3.267, 3.366, 0.734], [2.087, 4.108, 8.652], [7.464, 5.804, 8.47], [1.452, 1.065, 2.425], [9.567, 3.646, 9.476], [4.014, 0.996, 2.222], [5.104, 4.558, 4.466], [9.922, 3.818, 5.825], [1.741, 5.804, 6.353], [9.227, 1.825, 4.223], [6.686, 6.905, 0.044], [0.361, 3.778, 3.03], [4.576, 1.379, 10.436], [0.796, 7.51, 2.794], [8.109, 4.304, 3.227], [2.179, 5.426, 3.686], [6.287, 2.511, 9.212], [5.247, 1.706, 6.899], [4.811, 4.834, 9.828], [3.232, 1.661, 8.17], [5.891, 10.353, 8.574], [9.051, 6.202, 1.289], [2.285, 8.407, 6.728], [7.773, 0.715, 2.747], [2.577, 9.359, 2.115], [3.656, 7.424, 4.315], [1.623, 7.953, 9.84], [7.273, 4.219, 0.247], [7.683, 5.797, 5.615], [3.089, 6.268, 8.586], [0.203, 9.729, 0.788], [9.803, 9.867, 2.963], [8.531, 1.847, 7.32], [0.954, 5.247, 0.555], [9.96, 6.788, 8.496], [4.72, 8.118, 9.498], [0.47, 1.695, 7.463], [8.492, 8.767, 0.031], [6.938, 9.25, 3.313], [10.358, 5.858, 4.429], [9.354, 0.859, 9.821], [1.156, 2.027, 10.166], [3.386, 6.546, 1.171], [9.846, 0.091, 6.054], [0.251, 9.848, 8.328], [5.615, 8.176, 6.474], [8.124, 8.45, 5.387], [6.988, 0.146, 0.52], [4.83, 5.38, 7.019], [5.971, 6.774, 3.118], [10.615, 7.84, 6.262], [4.673, 9.976, 3.98], [9.67, 1.953, 1.544], [6.106, 2.405, 2.267], [2.596, 10.264, 10.202], [7.082, 0.08, 5.993], [6.719, 2.363, 4.639], [2.763, 0.39, 5.911], [5.151, 9.174, 1.116]]}}, "run_times": ["melt and quench on the learned potential PET-MAD-S 1.6 (with VASP's single points, to correct its pressure), 4 runs (98 atoms): 2,858 to 3,148 s each on 4 vCPUs (Intel Xeon).", "r²SCAN+rVV10 relaxation in VASP, 6 runs (98 to 103 atoms): 214 to 661 s each on 16 vCPUs (AMD EPYC, Intel Xeon).", "r²SCAN response to a field in VASP, 4 runs (98 to 103 atoms): 679 to 1,653 s each on 16 vCPUs (AMD EPYC).", "r²SCAN+rVV10 force constants in VASP, 4 runs (98 to 103 atoms): 515 to 835 s each on 16 vCPUs (AMD EPYC, Intel Xeon).", "r²SCAN+rVV10 elastic constants in VASP, 6 runs (98 to 103 atoms): 695 to 1,142 s each on 16 vCPUs (AMD EPYC, Intel Xeon).", "HSE06 levels in VASP, 4 runs (98 to 103 atoms): 125 to 181 s each on 16 vCPUs (AMD EPYC, Intel Xeon).", "r²SCAN optical spectrum in VASP, 4 runs (98 to 103 atoms): 430 to 606 s each on 16 vCPUs (AMD EPYC).", "melt and quench on the learned potential PET-MAD-S 1.6, 2 runs (103 atoms): 4,311 to 4,903 s each on 4 vCPUs (Intel Xeon)."]}